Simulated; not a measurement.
{"step": "CHCHCC* → CCHCC* + H*", "face": "CoAl(110)", "about": "Part of a network of reactions for the thermal atomic layer deposition of CoAl on itself. The slab was cut from the crystal at rev-vdW-DF2's lattice (a = 2.839 Å), and is 6.2 Å thick, with its lowest 50% of atoms held and Al and Co outermost. It's the face that NiAl and RhAl have lowest in rev-vdW-DF2, and its surface energy is 5% above that of CoAl's own lowest, (210), at the middle of the film's range of chemical potentials. In rev-vdW-DF2's tests of this slab with Cl, CO and an adatom, a finer k-mesh than the energies' moved an energy of adsorption by up to 0.02 eV (0.8%), a wider cell (where the site was the same) by 0.006 eV (0.3%), and more held layers by 0.04 eV (1.9%), where the percentages are of those energies' mean size. The clean slab has no moment in rev-vdW-DF2, but r²SCAN+rVV10 has a magnetic state that is 41 meV an atom lower, which isn't used.", "method": "Plane-wave PAW DFT in our DFT code. rev-vdW-DF2 made the structures and vibrations, from starts that learned potentials proposed, and r²SCAN+rVV10, optB88-vdW and RPBE are single points on those structures. optB88-vdW is close kin to rev-vdW-DF2, so their agreement shows little, and RPBE has no dispersion, so it binds large fragments too weakly. A star marks what is adsorbed. Each fragment is alone in its cell on a clean face, where a film that grows is crowded and rough. Energies are electronic, with no zero-point energy unless they say so. The slab is Al32Co32, with its lowest 32 atoms held, in a cell of 0.91 nm² by 22.5 Å, with a dipole correction. Its k-mesh is 2×2 shifted for structures and 3×3 shifted for energies, which are extrapolated from a Gaussian smearing of 0.2 eV. Each energy had a search for lower electronic states. rev-vdW-DF2's also tested for a magnet, and the other methods have spin only where it found one. Wavenumbers are with the slab held still, so by the reduced mass the stretch of a bond to one of its atoms is too low, by up to about half where that atom is much the lighter. Reactants and products are each at their lowest found, and apart, from runs that aren't among those timed here. Atoms count as bonded within 1.22 times the sum of their covalent radii plus 0.1 Å, and hollows of different stacking aren't told apart.", "search": "The learned potential PET-MAD began 18 scans and 40 guesses with the bonds half made, and refined the lowest, which it also tried at 24 other places. Another learned potential climbed from 32 copies of the lowest tops. DFT tried 2 of the lowest paths, and a lower one may exist. Moves between sites and conformers are taken to be faster than the step. One calculator jumped between all these structures, which is the likely cause of any warning on its trajectory's energy.", "known_errors": ["Against 15 barriers of small molecules on Ru, Rh, Ir and NiAl, derived from measurements (three are those of functionals that match molecular beams, one of them RPBE), the mean absolute error was 0.41 eV (46% of the mean size) in rev-vdW-DF2, 0.50 (55%) in r²SCAN+rVV10, 0.35 (39%) in optB88-vdW and 0.16 (18%) in RPBE. On average rev-vdW-DF2 put the 7 from the gas 0.56 eV (77%) too low, the 5 splittings on the surface 0.29 eV (31%) too low and the 3 recombinations 0.28 eV (22%) too high. In rev-vdW-DF2, 29 differences between them of over 0.2 eV (0.87 on average) were 58% off, and 86% had the right sign. So rev-vdW-DF2 missed our pass mark (0.2 eV and 25%, with differences under 50% off and 85% right in sign). RPBE met it. Trends between faces are barely tested. No measured case had a halogen, a precursor or a large ligand, or was on Mo or a silicide.", "A random 162 steps were searched again on PET-MAD alone, about three times as hard and from another seed. In rev-vdW-DF2 its top was over 0.1 eV lower (about 14% of a typical barrier) in 24, and that much higher in 11. Only 10 of the lower ones were converged saddles that lead to the products, and those were at most 0.5 eV lower.", "As a test of the program alone, VASP made r²SCAN+rVV10 single points on the same structures for 1099 steps of smaller fragments without spin. Its barriers differed from our DFT code's by a mean 0.004 eV (0.6% of their mean size), and by at most 0.03."], "outcome": "The top is a saddle that was converged on DFT's forces, with a negative curvature along its mode. DFT relaxations from its two sides gave the structures before and after it. Those could stop at 0.05 eV/Å, so either may be a shelf and no true minimum.", "top_above_the_reactants_eV": {"rev-vdW-DF2": 0.55, "r²SCAN+rVV10": 0.56, "optB88-vdW": 0.63, "RPBE": 0.63, "range": "0.08 eV, 14% of their mean size (0.08 eV without RPBE)"}, "reaction_energy_eV": {"rev-vdW-DF2": -0.14, "r²SCAN+rVV10": -0.21, "optB88-vdW": -0.07, "RPBE": -0.07, "range": "0.14 eV, 114% of their mean size (0.14 eV without RPBE)", "signs": "agree"}, "rates": {"about": "By transition-state theory, at kT/h over the highest in free energy of the top and the two sides, with no tunnelling, diffusion or count of equivalent paths. Where two fragments meet, a constant is per site, and is to be multiplied by both coverages. The adsorbate's atoms vibrate harmonically on a rigid slab, with imaginary modes and those under 50 cm⁻¹ raised to that, which understates the entropy of what is loosely bound.", "°C": [200, 300, 400], "forward": {"rev-vdW-DF2_zero_point_change_to_the_top_eV": -0.16, "rev-vdW-DF2_prefactor_over_the_top_at_300_°C_per_s": "1.9e+13", "log10_rate_constant_per_s": {"rev-vdW-DF2": [9.1, 9.9, 10.5], "r²SCAN+rVV10": [9.0, 9.8, 10.4], "optB88-vdW": [8.2, 9.1, 9.8], "RPBE": [8.2, 9.1, 9.8], "range": [0.9, 0.8, 0.7], "range_without_RPBE": [0.9, 0.8, 0.7]}}, "backward": {"rev-vdW-DF2_zero_point_change_to_the_top_eV": -0.01, "rev-vdW-DF2_prefactor_over_the_top_at_300_°C_per_s": "8.0e+12", "log10_rate_constant_per_s": {"rev-vdW-DF2": [5.6, 6.9, 7.8], "r²SCAN+rVV10": [4.8, 6.3, 7.3], "optB88-vdW": [5.4, 6.8, 7.7], "RPBE": [5.4, 6.8, 7.7], "range": [0.8, 0.6, 0.5], "range_without_RPBE": [0.8, 0.6, 0.5]}}}, "in_rev-vdW-DF2": {"apart": {"CHCHCC*": "C to 1 Al and 2 Co; C to 1 Co; C to 1 Al and 1 Co", "CCHCC*": "C to 1 Al and 2 Co (×2); C to 1 Co", "H*": "H to 2 Co"}, "along_the_path": {"before": {"eV_against_the_top_on_the_structures_mesh": -0.14, "parting_C5–H6_Å": 1.2, "bonded": "C to 1 Al and 2 Co (×2); C to 1 Co; H to 1 Co"}, "top": {"eV_against_the_top_on_the_structures_mesh": 0.0, "parting_C5–H6_Å": 1.6, "bonded": "C to 1 Al and 2 Co (×2); C to 1 Co; H to 1 Co"}, "after": {"eV_against_the_top_on_the_structures_mesh": -0.51, "parting_C5–H6_Å": 2.75, "bonded": "C to 1 Al and 2 Co (×2); C to 1 Co; H to 2 Co"}}, "at_the_top": {"bonds_to_the_slab_Å": {"C1–Co(s)": [1.84, 2.14], "C1–Al(s)": [2.23], "C2–Co(s)": [2.22], "C5–Co(s)": [1.82, 2.02], "C5–Al(s)": [2.22], "H6–Co(s)": [1.51]}, "own_bonds_Å": {"C1–C2": 1.29, "C2–C3": 1.4, "C3–H4": 1.09, "C3–C5": 1.39}, "bader_charge_e": -1.66, "bader_charges_e": {"C1": -0.66, "C2": -0.34, "C3": 0.06, "H4": 0.07, "C5": -0.73, "H6": -0.05}, "work_function_eV": {"clean": 5.0, "with_it": 4.6}, "d_band_centre_of_the_bonded_atoms_when_clean_eV": -0.72, "largest_move_of_a_slab_atom_Å": 0.17, "wavenumbers_cm-1": "690i 104 208 271 280 326 345 410 418 449 578 705 1024 1200 1375 1764 1904 3076", "structure_Å": "C1 0.00 0.00 1.24; C2 -0.69 -0.80 1.99; C3 -1.54 -1.82 2.42; H4 -1.88 -2.01 3.44; C5 -1.82 -2.48 1.24; H6 -2.33 -3.98 1.43; Al(s) -1.58 0.98 0.02; Co(s) 0.90 0.84 -0.13; Co(s) -0.69 -1.50 -0.12; Al(s) -3.25 -1.33 -0.01; Co(s) -2.30 -3.67 -0.05"}}, "run_times": ["a search for a fragment's poses with the learned potential PET-MAD (70 atoms): 477 s on 16 vCPUs (AMD EPYC).", "a search for a step's saddles with the learned potential PET-MAD (70 atoms): 315 s on 16 vCPUs (AMD EPYC).", "rev-vdW-DF2 search for a saddle and its ends in our DFT code, with the learned potential PET-MAD choosing the steps (70 atoms): 424 s on 16 vCPUs (AMD EPYC).", "rev-vdW-DF2 relaxation of a slab in our DFT code (64 atoms): 17 s on 16 vCPUs (AMD EPYC).", "rev-vdW-DF2 single point on a slab in our DFT code, with a search for lower electronic states, 3 runs (64 to 70 atoms): 11 to 365 s each on 16 vCPUs (AMD EPYC).", "r²SCAN+rVV10 single point on a slab in our DFT code, with a search for lower electronic states, 2 runs (64 to 70 atoms): 62 to 111 s each on 16 vCPUs (AMD EPYC).", "optB88-vdW single point on a slab in our DFT code, with a search for lower electronic states, 2 runs (64 to 70 atoms): 23 to 51 s each on 16 vCPUs (AMD EPYC).", "RPBE single point on a slab in our DFT code, with a search for lower electronic states, 2 runs (64 to 70 atoms): 15 to 30 s each on 16 vCPUs (AMD EPYC).", "searches for saddles and their ends with a learned potential, and not DFT (70 atoms): 17 s on one shared H100.", "rev-vdW-DF2 force constants of an adsorbate by finite differences in our DFT code (70 atoms): 429 s on 16 vCPUs (AMD EPYC)."]}